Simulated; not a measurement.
{"formula": "K2SrSnCl6", "space_group": "R3", "property": "orbital make-up of the electronic states", "method": {"name": "r²SCAN+rVV10, with Löwdin's projections of the states", "program": "our DFT code", "known_error": "In our tests on 61 crystals, our DFT code and VASP agreed within 0.05 eV on a centre and 1 point on a share nine times in ten, but another choice of orbitals often changes a share by 10 to 60% of itself, and typically moves a centre by 0.1 eV, or by 0.3 for an early metal's d and 0.7 for a metal's p."}, "notes": ["Our DFT code projects the states on free atoms' orbitals, made orthogonal by Löwdin's method, and our own script averages over energy, so counts and shares are approximate.", "A shell's centre is the mean energy of the middle 80% of its filled states, over all its element's atoms, and its marks are the means around their 10% and 90% points. Its count includes its share of the bonds, so a formally empty shell has one too.", "Energies are from the valence-band top, and states are counted down to −17 eV. A shell may have gaps between its marks, so its centre is a mean and needn't be a level. Weight in a distant band can pull a mark far out, and the centre too.", "The shares of the highest filled and the lowest empty state are means over any states that are degenerate with them. Those within 0.3 eV can differ, since a flatter band nearby can outweigh that state.", "The rest of the states lies in shells that aren't named, such as most elements' outer s, or in no orbital, as between the atoms. Most metals' empty p shells aren't projected on, so their neighbours' counts and shares take in part of that weight.", "The empty d shell of Sr is projected on for the shares, and not for the counts.", "The d shell of Sr is wide enough to take in part of the neighbours' states, so its weight in the filled states can be too high.", "These states are calculated without spin–orbit coupling, which would split Sn 5p.", "The remaining notes are on the crystal's structure and ground state.", "The gap of a halide in r²SCAN+rVV10 is typically 25 to 35% too narrow, by our tests."], "structure": {"cell": {"a": 7.648, "c": 18.825}, "sites": [["K", "3a", 0, 0, 0], ["K", "3a", 0, 0, 0.5005], ["Sr", "3a", 0, 0, 0.2193], ["Sn", "3a", 0, 0, 0.7185], ["Cl", "9b", 0.0636, 0.3575, 0.7888], ["Cl", "9b", 0.0702, 0.7105, 0.2916]], "relaxed_in": "r²SCAN+rVV10", "starting_structure": "a calculated one from the Alexandria database"}, "values": {"filled_shells": {"K 3p": {"electrons_per_atom": 6.0, "centre_eV": -12.34, "lower_mark_eV": -12.4, "upper_mark_eV": -12.3}, "Sn 5s": {"electrons_per_atom": 1.9, "centre_eV": -4.26, "lower_mark_eV": -6.9, "upper_mark_eV": -0.1}, "Sn 5p": {"electrons_per_atom": 1.3, "centre_eV": null, "lower_mark_eV": null, "upper_mark_eV": -2.9}, "Cl 3p": {"electrons_per_atom": 5.7, "centre_eV": -2.23, "lower_mark_eV": -3.3, "upper_mark_eV": -1.6}}, "shares_within_0.3_eV_of_the_valence_band_top_percent": {"Cl 3p": 61, "Sn 5s": 32, "Sr 4d": 3, "the rest": 4}, "shares_within_0.3_eV_of_the_conduction_band_bottom_percent": {"Sn 5p": 65, "Cl 3p": 12, "Sr 4d": 7, "the rest": 17}, "shares_of_the_highest_filled_state_percent": {"Cl 3p": 63, "Sn 5s": 33, "Sr 4d": 1, "the rest": 3}, "shares_of_the_lowest_empty_state_percent": {"Sn 5p": 61, "Cl 3p": 12, "the rest": 27}}, "ground_state": {"method": "r²SCAN+rVV10", "program": "our DFT code", "energy_above_hull_meV_per_atom": 58, "magnetic_order": "none"}, "notes_on_the_results": {"notes": ["Part of Sn 5p lies far down, among the s bands, which pull its lower mark down to −14.4 eV, and can pull its centre too, which comes out at −4.91 eV, so neither is given as a value.", "The highest energy at which K 3p holds most of the states is −12.25 eV, and the next band begins 6.05 eV above that."]}, "run_times": {"this_property": ["Our DFT code, r²SCAN+rVV10 single point with density of states, 2 runs (10 atoms, 4×4×4 k-mesh, 9×9×9 k-mesh for the density of states): 52 to 80 s each on 16 vCPUs (Intel Xeon).", "Of these, the runs added for the analysis of the shells (methods run: r²SCAN+rVV10) used 21 vCPU-minutes.", "Of these, the runs added for the analysis of the band edges (methods run: r²SCAN+rVV10) used 14 vCPU-minutes.", "A calculation may also rest on runs that weren't added for it."]}}